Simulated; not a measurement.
{"formula": "Sc4Ru3Sn", "space_group": "R-3m", "property": "electric field gradients and quadrupole couplings", "method": {"name": "r²SCAN", "program": "dft", "known_error": "In our tests on 74 crystals, 83 quadrupole couplings of various elements lay typically 10% from the measured ones, and within 25% four times in five, though small ones can be far off."}, "notes": ["The gradients are for atoms at rest. Vzz is the tensor's principal value of largest size. A coupling is the size of eQVzz/h, for the isotope's tabulated quadrupole moment Q (Stone, IAEA, INDC(NDS)-0833, 2021). A site's number counts its element's sites in the structure's order.", "Spin–orbit coupling is left out, which can move the gradients at and beside Sn. In our tests it moved some heavy elements' by next to nothing, and Bi's in Bi₂Se₃ by over half."], "caution": "Some of these results are doubtful; see the notes after them.", "values": {"sites": {"Sc1": {"Vzz_1e21_V_per_m2": -0.57, "asymmetry": 0.0, "Vzz_axis": "along c (towards a neighbouring Ru)", "isotope": "45Sc", "quadrupole_coupling_size_MHz": 3.01, "highest_NQR_line_MHz": 0.646}, "Sc2": {"Vzz_1e21_V_per_m2": 0.74, "asymmetry": 0.0, "Vzz_axis": "along c (along its bonds to Ru and Sn)", "isotope": "45Sc", "quadrupole_coupling_size_MHz": 3.96, "highest_NQR_line_MHz": 0.848}, "Ru1": {"Vzz_1e21_V_per_m2": 3.31, "asymmetry": 0.0, "isotope": "101Ru", "quadrupole_coupling_size_MHz": 36.8, "highest_NQR_line_MHz": 11.0}, "Ru2": {"Vzz_1e21_V_per_m2": -3.23, "asymmetry": 0.0, "isotope": "101Ru", "quadrupole_coupling_size_MHz": 35.9, "highest_NQR_line_MHz": 10.8}, "Sn": {"Vzz_1e21_V_per_m2": -0.86, "asymmetry": 0.0}}}, "structure": {"cell": {"a": 4.617, "c": 22.905}, "sites": [["Sc", "6c", 0, 0, 0.1161], ["Sc", "6c", 0, 0, 0.3694], ["Ru", "3a", 0, 0, 0], ["Ru", "6c", 0, 0, 0.2489], ["Sn", "3b", 0, 0, 0.5]], "relaxed_in": "r²SCAN", "starting_structure": "a calculated one from the Alexandria database"}, "ground_state": {"method": "r²SCAN", "program": "dft", "energy_above_hull_meV_per_atom": 7, "magnetic_order": "none"}, "notes_on_the_results": {"notes": ["At Ru1, Ru2 and Sn, a coarser mesh of k-points may change the gradient by up to a quarter, or by 0.04 × 10²¹ V/m² where it is small."]}, "run_times": {"this_property": ["r²SCAN single point with electric field gradients (8 atoms, 2,916 k-points): 15 s on 16 vCPUs (AMD EPYC).", "r²SCAN single point with electric field gradients (8 atoms, 1,372 k-points): 20 s on 4 vCPUs (AMD EPYC).", "Together these used 5.3 vCPU-minutes."]}}